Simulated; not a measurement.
{"formula": "LiGdW2O8", "space_group": "P2/c", "property": "electric field gradients and quadrupole couplings", "method": {"name": "r²SCAN", "program": "dft", "known_error": "In our tests on 74 crystals, none a known magnet or with a U, 83 quadrupole couplings lay typically 10% from the measured ones, but small ones can be far off, and in four salts with nearly degenerate d orbitals Fe's Mössbauer splittings were mostly 1.6 to 3 times too large."}, "notes": ["The gradients are for atoms at rest. Vzz is the tensor's principal value of largest size. A coupling is the size of eQVzz/h, for the isotope's tabulated quadrupole moment Q (Stone, IAEA, INDC(NDS)-0833, 2021). A site's number counts its element's sites in the structure's order.", "Spin–orbit coupling is left out, which can move the gradients at and beside Gd and W. In our tests it moved some heavy elements' by next to nothing, and Bi's in Bi₂Se₃ by over half.", "The gradient at Gd is less sure than the known error says: in our tests on three metals, Gd's was 0.4 to 1.6 times the measured one.", "We haven't compared a gradient at W with measurement, so the known error doesn't cover it.", "The gradients are those of the magnetic state, whose order, uneven filling of the orbitals or slight distortion can give a site a gradient or an asymmetry that the structure's symmetry forbids. Where it makes a site's atoms differ, the largest is given. An NQR line leaves out the hyperfine field of that order, which would split it.", "The remaining notes are on the crystal's structure and ground state.", "In a wide-gap oxide of Ti, V, Nb, Ta, Mo or W, the gap in r²SCAN is typically 0 to 15% below the measured edge of absorption, by our tests.", "r²SCAN can choose the wrong magnetic order, or give one to a crystal that really has none."], "caution": "Some of these results are doubtful; see the notes after them.", "structure": {"cell": {"a": 4.987, "b": 5.902, "c": 10.934, "beta": 112.89}, "sites": [["Li", "2e", 0, 0.2411, 0.25], ["Gd", "2f", 0.5, 0.6956, 0.25], ["W", "4g", 0.2662, 0.1794, 0.0199], ["O", "4g", 0.1413, 0.1085, 0.5936], ["O", "4g", 0.2233, 0.3654, 0.1386], ["O", "4g", 0.2909, 0.3699, 0.8981], ["O", "4g", 0.3578, 0.0803, 0.3858]], "relaxed_in": "r²SCAN", "starting_structure": "a calculated one from the Alexandria database"}, "values": {"sites": {"Li": {"Vzz_1e21_V_per_m2": 0.124, "asymmetry": 0.79, "Vzz_axis": "along b", "isotope": "7Li", "quadrupole_coupling_size_MHz": 0.12, "highest_NQR_line_MHz": 0.066}, "Gd": {"Vzz_1e21_V_per_m2": 14.0, "asymmetry": 0.87, "isotope": "155Gd", "quadrupole_coupling_size_MHz": 430, "highest_NQR_line_MHz": 241}, "W": {"Vzz_1e21_V_per_m2": -25.5, "asymmetry": 0.91}, "O1": {"Vzz_1e21_V_per_m2": 3.26, "asymmetry": 0.58, "isotope": "17O", "quadrupole_coupling_size_MHz": 2.02, "highest_NQR_line_MHz": 0.572}, "O2": {"Vzz_1e21_V_per_m2": -1.5, "asymmetry": 0.89, "isotope": "17O", "quadrupole_coupling_size_MHz": 0.929, "highest_NQR_line_MHz": 0.25}, "O3": {"Vzz_1e21_V_per_m2": -1.7, "asymmetry": 0.6, "isotope": "17O", "quadrupole_coupling_size_MHz": 1.05, "highest_NQR_line_MHz": 0.298}, "O4": {"Vzz_1e21_V_per_m2": 2.08, "asymmetry": 0.59, "isotope": "17O", "quadrupole_coupling_size_MHz": 1.29, "highest_NQR_line_MHz": 0.365}}}, "ground_state": {"method": "r²SCAN", "program": "dft", "energy_above_hull_meV_per_atom": 0, "magnetic_order": "antiferromagnetic", "kind_of_order_is_decided_in_this_method": false}, "notes_on_the_results": {"notes": ["Where the asymmetry is near 1, Vzz's sign and axis say little.", "The remaining notes are on the crystal's structure and ground state.", "The magnetic order is undecided, since the lowest states are too close to rank with confidence.", "The gap depends on the order: in r²SCAN and on the same k-points, another state, with a net moment of 7.0 μB per formula unit, has a gap that is 0.05 eV narrower."]}, "run_times": {"this_property": ["r²SCAN single point with electric field gradients (24 atoms, 140 k-points, spin-polarised): 2.3 min on 16 vCPUs (Intel Xeon)."]}}